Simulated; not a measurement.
{"formula": "Na2Mn(SO4)2", "space_group": "C2/c", "property": "refractive index and optical absorption", "method": {"name": "r²SCAN+U by independent particles, moved to HSE06's gap, without excitons, local fields, phonons or spin–orbit coupling", "program": "dft", "known_error": "We have no test on magnets, and in our tests on 54 other crystals with direct gaps over 1.2 eV, it missed the refractive index measured below the gap by 3% on average."}, "notes": ["In a magnet one shift for all transitions is crude, and those within an ion's own shell, which colour many such crystals, are missing.", "The onsets share the error of HSE06's gap. We have no test on such salts of divalent manganese, and in our tests on ten ionic halides without moments, to which it gave 4 to 6 eV, HSE06 was 1.1 to 2.6 eV narrower than the measured band gap.", "The remaining notes are on the crystal's structure and ground state.", "In our tests on oxides of divalent Mn or Ni, the gap in r²SCAN with a U was mostly too narrow, by up to 1.8 eV.", "r²SCAN+U can choose the wrong magnetic order, or give one to a crystal that really has none."], "structure": {"cell": {"a": 10.065, "b": 8.132, "c": 8.676, "beta": 116.68}, "sites": [["Na", "8f", 0.137, 0.0531, 0.4404], ["Mn", "4e", 0, 0.5789, 0.25], ["S", "8f", 0.1901, 0.2866, 0.1872], ["O", "8f", 0.1111, 0.1278, 0.1409], ["O", "8f", 0.1463, 0.3951, 0.0357], ["O", "8f", 0.1464, 0.2387, 0.731], ["O", "8f", 0.1543, 0.3689, 0.3173]], "relaxed_in": "r²SCAN+U (U = 1.7 eV on Mn)", "starting_structure": "a calculated one from the Materials Project"}, "values": {"refractive_index_at_long_wavelengths": 1.59, "electronic_permittivity": 2.53, "refractive_index_at_589_nm": 1.6, "refractive_index_at_589_nm_by_polarisation": {"at 4° from c": 1.6, "along b": 1.61, "nearly perpendicular to the bc plane": 1.61}, "birefringence_at_long_wavelengths": 0.01, "birefringence_at_589_nm": 0.011, "abbe_number": 74, "onset_of_direct_absorption_at_1_per_μm_eV": 6.56, "onset_above_band_gap_eV": 0.48, "onset_of_direct_absorption_at_10_per_μm_eV": 7.74, "direct_absorption_at_589_nm_per_μm": 0, "efficiency_of_an_ideal_solar_cell_0.5_μm_thick_by_direct_absorption_percent": 0.0}, "ground_state": {"method": "r²SCAN+U", "program": "dft", "energy_above_hull_meV_per_atom": 1, "magnetic_order": "antiferromagnetic"}, "notes_on_the_results": {"notes": ["Every transition is moved up by 1.07 eV, which makes the least direct gap 6.12 eV, as in HSE06. The band gap in HSE06 is 6.08 eV, and without phonons nothing is absorbed between the two.", "The transition across r²SCAN+U's least direct gap is forbidden or nearly so: its Kane energy 2|p|²/m is under 0.01 eV. The first transition at that point whose mean Kane energy is 1 eV or more lies 2.60 eV higher.", "Direct absorption that is under 1 per μm, but can still matter in a thick piece, begins at the least direct gap of 6.12 eV.", "Some polarisation reaches 1 per μm at 6.55 eV, and at 6.95 eV all of them do, a spread of 0.40 eV. The first polarisation lies along b and the last along b, 0° apart. In between, the strongest absorption falls back to 0.16 per μm, at 6.80 eV.", "Up to 13 eV, the mean ε₂, smoothed, has a peak of 3.5 at 11.4 eV."]}, "run_times": {"this_property": ["HSE06 single point with band energies (52 atoms, 12 k-points, bands at 6 k-points, spin-polarised): 71 s on 32 vCPUs (AMD EPYC).", "r²SCAN+U single point with independent-particle optics, 2 runs (52 atoms, 72 k-points, spin-polarised): 2.0 min (1 k-point for the optics, 112 empty bands) and 66 min (162 empty bands) on 16 vCPUs (AMD EPYC).", "Together these used 19 vCPU-hours."]}}